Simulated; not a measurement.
{"formula": "BaCdV2O7", "space_group": "Pnma", "property": "spin–orbit splittings at the band edges", "method": {"name": "r²SCAN with spin–orbit coupling", "program": "dft", "known_error": "In our tests on 11 semiconductors with no atom heavier than tellurium, r²SCAN's split-off energies were typically 5% under the measured ones (in Carrier and Wei, arXiv:cond-mat/0403409), while its gaps are usually too narrow, and its spin splittings have had only one test against measurement (Sakano et al., arXiv:1205.3005)."}, "notes": ["The bands, and so the gap, were made self-consistent with spin–orbit coupling, with no atom moved.", "The crystal has an inversion, which with time reversal keeps every level twofold, so no band's spins are split.", "The remaining notes are on the crystal's structure and ground state.", "In our tests on thirteen oxides of pentavalent V, the gap in r²SCAN was from 13% narrower than the measured one to 30% wider, and more often wider."], "values": {"r²SCAN_gap_without_the_coupling_eV": 3.52, "r²SCAN_gap_with_the_coupling_eV": 3.52, "valence_top_at": "Γ", "conduction_bottom_at": "Γ", "valence_spin_splitting_meV": 0, "valence_spin_splitting_coefficient_α_eV_Å": 0, "conduction_spin_splitting_meV": 0, "conduction_spin_splitting_coefficient_α_eV_Å": 0}, "structure": {"cell": {"a": 15.404, "b": 5.699, "c": 7.437}, "sites": [["Ba", "4c", 0.2133, 0.25, 0.1425], ["Cd", "4c", 0.4489, 0.25, 0.3823], ["V", "4c", 0.1413, 0.25, 0.6656], ["V", "4c", 0.44, 0.25, 0.8022], ["O", "4c", 0.0354, 0.25, 0.5607], ["O", "4c", 0.2231, 0.25, 0.5214], ["O", "4c", 0.3492, 0.25, 0.9178], ["O", "8d", 0.0578, 0.5108, 0.1615], ["O", "8d", 0.1509, 0.0111, 0.8005]], "relaxed_in": "r²SCAN", "starting_structure": "a calculated one from the Materials Project"}, "ground_state": {"method": "r²SCAN", "program": "dft", "energy_above_hull_meV_per_atom": 2, "magnetic_order": "none"}, "notes_on_the_results": {"notes": ["Without the coupling, neither edge is a threefold level that lies clear of the other bands, so no split-off energy is given."]}, "run_times": {"this_property": ["r²SCAN+SOC single point with band energies (44 atoms, 18 k-points, with a search for the band edges over many further k-points): 73 s on 16 vCPUs (Intel Xeon)."]}}